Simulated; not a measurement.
{"formula": "FeNiRh2", "space_group": "I-4m2", "property": "band gap", "method": {"name": "HSE06, without phonons or spin–orbit coupling", "program": "dft", "known_error": "In our tests HSE06 closed several narrow gaps, of up to 0.3 eV, and an optical one of 0.75 eV. A zero can also be false where the real crystal has a lower symmetry."}, "notes": ["The remaining notes are on the crystal's structure and ground state.", "r²SCAN puts the magnetic metals Cr, Fe and Co too low in energy beside many of their compounds, so one that has been made can seem unstable, most of all where that element is among its competing phases.", "r²SCAN can give a metal moments that are too large, or that the real one lacks, and can choose the wrong order."], "caution": "The crystal's structure or ground state is in some doubt; see the notes after the results.", "structure": {"cell": {"a": 3.697, "c": 7.481}, "sites": [["Fe", "2a", 0, 0, 0], ["Ni", "2c", 0, 0.5, 0.25], ["Rh", "2b", 0, 0, 0.5], ["Rh", "2d", 0, 0.5, 0.75]], "relaxed_in": "r²SCAN", "starting_structure": "a calculated one from the Alexandria database"}, "values": {"band_gap_eV": 0.0}, "ground_state": {"method": "r²SCAN", "program": "dft", "energy_above_hull_meV_per_atom": 58, "band_gap_eV": 0.0, "magnetic_order": "ferromagnetic"}, "notes_on_the_results": {"notes": ["Neither spin has a gap at the Fermi level in HSE06.", "The remaining notes are on the crystal's structure and ground state.", "The ground state leaves out spin–orbit coupling, which is strong on Rh, and can change or remove the moments, and with them the order and any gap."]}, "run_times": {"this_property": ["HSE06 single point with band energies (4 atoms, 432 k-points, bands at 7 k-points, spin-polarised): 33 s on 16 vCPUs (AMD EPYC).", "HSE06 single point (4 atoms, 432 k-points, spin-polarised): 30 s on 16 vCPUs (Intel Xeon).", "Together these used 17 vCPU-minutes."]}}